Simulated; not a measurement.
{"property": "core-level binding energies and their shifts (XPS)", "surface": "β-Si₃N₄(0001) with 6.0 NH₂ and 6.0 NH per nm²", "species": "What this step leaves on the surface.", "step": "First ligand exchange, on β-Si₃N₄(0001) with 6.0 NH₂ and 6.0 NH per nm²: Hf(OtBu)₄ binds at N–H and loses OtBu as tBuOH", "equation": "N–H* + Hf(OtBu)₄ → N–Hf(OtBu)₃* + tBuOH", "notation": "A star marks what is bound to the surface. OtBu is tert-butoxo.", "molecules": ["Hf(OtBu)₄, tetrakis(tert-butoxo)hafnium", "tBuOH, tert-butanol"], "structure_from": "r²SCAN+rVV10 in our DFT code relaxed it, after a search with a learned potential. In that functional the step's energy is -0.16 eV, where a negative one is downhill. That doesn't show that the step occurs, and the product may have lower forms.", "series": ["Core levels after a step on several surfaces: Hf(OtBu)₄ binds at X–H and loses OtBu as tBuOH, changing the surface", "Core levels after a step on β-Si₃N₄(0001) with 6.0 NH₂ and 6.0 NH per nm²: M(OtBu)₄ binds at N–H and loses OtBu as tBuOH, changing the central atom M", "Core levels after a step on β-Si₃N₄(0001) with 6.0 NH₂ and 6.0 NH per nm²: HfL₄ binds at N–H and loses L as HL, changing the ligand L"], "slab": "The slab was cut from the bulk crystal, with five atomic planes. Its lowest layers are held at the bulk's places, and their cut bonds are capped with H. Its top was annealed with the learned potential PET-MAD-S 1.6, and r²SCAN+rVV10 then chose among several forms. Here its cell has 45 Si, 69 N, 71 H, Hf, 12 C and 3 O in all, on 1.50 nm², which makes 0.67 of the added species per nm². The crystal's own narrow channels run straight through the slab, to its held back.", "definition": "A binding energy is the energy that takes one electron out of that atom's core shell, with the other electrons relaxed and the nuclei held, as in the main line of an X-ray photoelectron spectrum (XPS). It counts from the clean face's vacuum level, with the substrate's own lines held where they are on the clean face, as spectra are aligned in practice. A measured spectrum counts from the sample's Fermi level, and so lies several eV lower, so it's the distances between the lines here, the substrate's included, that compare with one. A shift is this line less the other, so that a positive one is a higher binding energy. Its initial-state part is the change in the depth of the shell's Kohn–Sham level without a hole, and its final-state part is the rest, which is negative where the hole is better screened. Satellites, multiplets and vibrations are left out.", "method": "Plane-wave PAW DFT in VASP 6.6.1, in r²SCAN, HSE06 and PBEsol, all on that one structure, with a cutoff of 450 eV, real-space projectors, Gaussian smearing of 0.05 eV, the Γ point, and the Coulomb kernel cut off across the vacuum. The PAW files are Si_GW, N_GW, H, Hf_sv_GW, C and O. Each energy is the difference of two self-consistent total energies, with and without the hole (ΔSCF). The hole is spherical and has no spin, and the rest of the core is frozen. The runs have no spin. The electron leaves the slab. Our own classical correction turns the thin slab, with a hole in every cell, into a thick solid with one hole. It treats the hole as a charge in a layered dielectric (after Komsa and Pasquarello, Phys. Rev. Lett. 110, 095505, 2013), whose permittivity is the slab's own answer to a field in r²SCAN. With a hole the bands' fillings are held, with few or no empty bands, so VASP's warnings of too few bands and of their order are expected. The energy is minimised until a step gains under 3 meV, or for at most 16 steps (twice, if those still gain over 30), in PBEsol from the ground state's orbitals, and then in each other functional from the last one's. That aims at the state which grows out of the ground state, though where the hole pulls an empty level down, electrons can drift into it. Charges are Bader's, from critic2, and count the hole's own. They're only a rough guide to a shift, since a hole makes its atom's basin swell, and the border between two atoms of one element moves easily. So a species' gain of Bader electrons overstates what the hole draws from the slab, most of all where its atom is bonded to the surface. A bond here is a distance within about 0.4 Å of the sum of two covalent radii.", "scale": "The calculation gives only differences, so each functional is made to match one measured line of each element, which no shift depends on: Hf 4f7/2 at 14.2 eV from the Fermi level in hafnium (as given by the X-Ray Data Booklet), with HSE06 made to match r²SCAN on HfCl4 gas instead; O 1s at 539.9 eV in H2O gas (as given by Ozaki et al., 2016); C 1s at 290.84 eV in CH4 gas (as given by Wang and Chong, 2025); N 1s at 405.52 eV in NH3 gas (as given by Jana and Herbert, 2023); Si 2p3/2 at 107.1 eV in SiH4 gas (our estimate from the 107.3 eV that Ozaki et al., 2016 give for Si 2p, which we take for the doublet's centre). ", "known_errors": "Our lab check was on OH, water and small molecules on oxides, half of them on TiO₂. r²SCAN missed 14 measured shifts between two lines of one element in one sample by 0.30 eV on average, or 11% of their mean size (HSE06 by 0.31 eV and PBEsol by 0.29 eV), and by 1.1 at most, and had the right sign in 14 of the 14 of 0.2 eV or more. It missed 4 distances between lines of unlike elements by 0.34 eV on average, or 0.16% (HSE06 by 0.26 eV and PBEsol by 0.53 eV), and by 0.5 at most. That met our own marks. It had no case like this one, with such a species on this sort of substrate, so these values' errors may be larger. A transition metal's own line in a compound is less sure: r²SCAN missed 6 measured shifts of Ti, Cr, Fe and Co between gases by 0.45 eV on average, or 18% (HSE06 by 0.30 eV). The scale of Hf is set in a metallic crystal, and carries over to other materials less well. On such scales r²SCAN's binding energies of gases were off from measurements by -0.1 to +0.1 eV for Sn, -1.2 to -0.3 eV for Ti, -1.1 to -0.3 eV for Cr, +0.3 to +0.4 eV for Fe and +0.2 to +0.9 eV for Co (at most 0.3%), and no other element was tested. A distance between such a line and another element's has that error too, and shifts between like compounds should be surer. On the molecules by which we chose the PAW files, r²SCAN's shifts differed on average from those of all-electron PySCF, whose whole core relaxes, by 0.04 eV for Hf (2%; 3 molecules; 0.25 eV in the final-state part alone), 0.03 eV for O (2%; 8 molecules; 0.05 eV in the final-state part alone), 0.05 eV for C (1%; 10 molecules; 0.03 eV in the final-state part alone), 0.04 eV for N (1%; 8 molecules; 0.02 eV in the final-state part alone) and 0.18 eV for Si (7%; 6 molecules; 0.11 eV in the final-state part alone). In tests on a few insulators and semiconductors, a line moved by 0.03 eV on average and 0.16 at most with the holes twice as far apart, at the same coverage (21 holes, in PBEsol); by 0.03 eV on average and 0.10 at most with a thicker slab (9 holes, in PBEsol); by 0.01 eV on average and 0.08 at most with a finer k-mesh (15 holes, in PBEsol); by 0.03 eV on average and 0.13 at most with a cutoff of 600 eV and exact projectors (9 holes, in r²SCAN). Between our thin slabs of one compound, the distance of the substrate's own lines from each other varies by up to about 0.4 eV (0.7 in SrTiO₃). No shift of a surface species from a free molecule was checked against measurements, and such a one also has the error of the face's vacuum level. The lines are for this coverage, and include the field of the species in the other cells. In three PBEsol tests outside metals, a quarter of the coverage moved a line by 0.14 to 0.37 eV, or 14 to 27% of the species' change to the vacuum level. A line also depends on its structure: bonds 0.02 Å shorter moved one molecule's Hf 4f by 0.22 eV.", "substrate": {"about": "Its own lines are of a hole on one atom near the clean slab's middle, which is only 4 Å under its outermost atoms, moved by their initial-state shifts to the mean of that element's atoms there.", "binding_energy_eV": {"Si 2p3/2": {"r²SCAN": 104.67, "HSE06": 104.68, "PBEsol": 104.55}, "N 1s": {"r²SCAN": 400.42, "HSE06": 400.44, "PBEsol": 400.55}}, "standard_deviation_of_those_atoms'_levels_in_r²SCAN_eV": {"Si": 0.05, "N": 0.1}, "electronic_permittivity_in_the_slab's_middle_in_r²SCAN": 4.1, "change_of_the_vacuum_level_from_the_clean_face's_in_r²SCAN_eV": 0.22}, "lines": [{"line": "Hf 4f7/2", "atom": "Hf1", "which_is": "Hf in C12H27HfO3, bonded to 3 O, and to 2 N of the surface", "atoms_like_it_with_itself": 1, "bond_lengths_ang": {"O": [1.93, 1.96, 1.98], "surface N": [2.11, 2.61]}, "height_over_the_clean_face's_outermost_heavy_atom_ang": 1.7, "binding_energy_eV": {"r²SCAN": 20.02, "HSE06": 20.02, "PBEsol": 19.69}, "shifts": [{"from": "free Hf(OtBu)4's Hf bonded to 4 O", "eV": {"r²SCAN": -1.06, "HSE06": -1.07, "PBEsol": -1.08}, "initial-state_part_in_r²SCAN_eV": -0.1, "final-state_part_in_r²SCAN_eV": -0.96}], "in_r²SCAN": {"bader_charge_without_and_with_the_hole_e": [2.54, 2.64], "species'_gain_of_bader_electrons_with_the_hole": 0.34, "correction_for_the_hole's_images_already_included_eV": 2.44}}, {"line": "O 1s", "atom": "O2", "which_is": "O in C12H27HfO3, bonded to C and Hf", "atoms_like_it_with_itself": 3, "bond_lengths_ang": {"C": [1.42], "Hf": [1.98]}, "hydrogen_bonds": ["accepted from N, 1.99 Å from the H"], "height_over_the_clean_face's_outermost_heavy_atom_ang": 2.2, "binding_energy_eV": {"r²SCAN": 534.92, "HSE06": 534.88, "PBEsol": 535.05}, "shifts": [{"from": "free Hf(OtBu)4's O bonded to C and Hf", "eV": {"r²SCAN": -1.3, "HSE06": -1.32, "PBEsol": -1.29}, "initial-state_part_in_r²SCAN_eV": -0.46, "final-state_part_in_r²SCAN_eV": -0.84}], "in_r²SCAN": {"bader_charge_without_and_with_the_hole_e": [-1.24, -0.73], "species'_gain_of_bader_electrons_with_the_hole": 0.15, "range_of_the_like_atoms'_initial-state_shifts_from_this_one_eV": [-0.12, 0.0], "correction_for_the_hole's_images_already_included_eV": 2.49}}, {"line": "C 1s", "atom": "C3", "which_is": "C in C12H27HfO3, bonded to O and 3 C", "atoms_like_it_with_itself": 3, "bond_lengths_ang": {"O": [1.42], "C": [1.52, 1.53, 1.53]}, "height_over_the_clean_face's_outermost_heavy_atom_ang": 3.2, "binding_energy_eV": {"r²SCAN": 290.69, "HSE06": 290.76, "PBEsol": 290.76}, "shifts": [{"from": "free Hf(OtBu)4's C bonded to O and 3 C", "eV": {"r²SCAN": -1.07, "HSE06": -1.09, "PBEsol": -1.09}, "initial-state_part_in_r²SCAN_eV": -0.29, "final-state_part_in_r²SCAN_eV": -0.78}], "in_r²SCAN": {"bader_charge_without_and_with_the_hole_e": [0.58, -0.51], "species'_gain_of_bader_electrons_with_the_hole": 0.11, "range_of_the_like_atoms'_initial-state_shifts_from_this_one_eV": [-0.12, 0.0], "correction_for_the_hole's_images_already_included_eV": 2.57}}, {"line": "C 1s", "atom": "C4", "which_is": "C in C12H27HfO3, bonded to 3 H and C", "atoms_like_it_with_itself": 9, "bond_lengths_ang": {"H": [1.09, 1.09, 1.09], "C": [1.53]}, "height_over_the_clean_face's_outermost_heavy_atom_ang": 3.6, "binding_energy_eV": {"r²SCAN": 288.95, "HSE06": 288.96, "PBEsol": 288.96}, "shifts": [{"from": "free Hf(OtBu)4's C bonded to 3 H and C", "eV": {"r²SCAN": -1.08, "HSE06": -1.09, "PBEsol": -1.1}, "initial-state_part_in_r²SCAN_eV": -0.29, "final-state_part_in_r²SCAN_eV": -0.79}], "in_r²SCAN": {"bader_charge_without_and_with_the_hole_e": [0.02, -1.1], "species'_gain_of_bader_electrons_with_the_hole": 0.08, "range_of_the_like_atoms'_initial-state_shifts_from_this_one_eV": [-0.13, 0.11], "correction_for_the_hole's_images_already_included_eV": 2.6}}, {"line": "N 1s", "atom": "N5", "which_is": "surface N bonded to 2 H and Si, and to Hf of the species", "atoms_like_it_with_itself": 1, "bond_lengths_ang": {"H": [1.01, 1.02], "Si": [1.76], "species Hf": [2.61]}, "height_over_the_clean_face's_outermost_heavy_atom_ang": 0.2, "binding_energy_eV": {"r²SCAN": 402.64, "HSE06": 402.67, "PBEsol": 402.61}, "shifts": [{"from": "the substrate's own line", "eV": {"r²SCAN": 2.22, "HSE06": 2.23, "PBEsol": 2.06}, "initial-state_part_in_r²SCAN_eV": 1.47, "final-state_part_in_r²SCAN_eV": 0.75}], "in_r²SCAN": {"bader_charge_without_and_with_the_hole_e": [-1.62, -1.45], "correction_for_the_hole's_images_already_included_eV": 2.27}}, {"line": "N 1s", "atom": "N6", "which_is": "surface N bonded to H and Si, and to Hf of the species", "atoms_like_it_with_itself": 1, "bond_lengths_ang": {"H": [1.01], "Si": [1.71], "species Hf": [2.11]}, "hydrogen_bonds": ["accepted from N, 2.21 Å from the H"], "height_over_the_clean_face's_outermost_heavy_atom_ang": 0.1, "binding_energy_eV": {"r²SCAN": 400.46, "HSE06": 400.52, "PBEsol": 400.59}, "shifts": [{"from": "the substrate's own line", "eV": {"r²SCAN": 0.04, "HSE06": 0.08, "PBEsol": 0.03}, "initial-state_part_in_r²SCAN_eV": -0.02, "final-state_part_in_r²SCAN_eV": 0.06}], "in_r²SCAN": {"bader_charge_without_and_with_the_hole_e": [-1.8, -1.47], "correction_for_the_hole's_images_already_included_eV": 2.28}}], "agreement_of_the_functionals": {"shifts_whose_sign_they_agree_on": 5, "shifts_whose_sign_they_disagree_on": 0, "other_shifts_within_0.1_eV_of_zero_in_one_or_more": 1, "their_mean_span": "0.05 eV, or 5% of the shifts' mean size"}, "clean_face's_top_atoms'_binding_energies_in_r²SCAN_eV": ["N bonded to 2 H and Si, 0.0 Å deep: 402.16", "N bonded to H and 2 Si, 1.5 Å deep: 400.95", "N bonded to 3 Si, 1.2 Å deep: 400.59", "N bonded to 3 Si, 2.9 Å deep: 400.64"], "structure": {"about": "In Å, with z along the outward normal. The atoms with lines are numbered, and the rest of the species and the slab's nearest atoms follow.", "cell_ang": [[13.158, 0.0, 0.0], [-6.579, 11.395, 0.0], [0.0, 0.0, 24.0]], "atoms": ["Hf1 0.00 0.00 0.00", "O2 1.91 -0.08 0.49", "C3 2.83 -0.04 1.57", "C4 3.12 1.42 1.92", "N5 0.80 -2.00 -1.47", "N6 -0.67 1.22 -1.59", "C -0.26 3.64 0.99", "C -1.00 2.56 1.77", "C -2.51 2.69 1.53", "C -0.70 2.66 3.26", "O -0.58 1.29 1.32", "H -0.54 4.64 1.34", "H 0.82 3.52 1.10", "H -0.51 3.56 -0.07", "H -2.73 2.53 0.47", "H -2.86 3.69 1.81", "H -3.06 1.95 2.11", "H -1.22 1.87 3.81", "H -1.03 3.63 3.66", "H 0.37 2.56 3.44", "C 2.22 -0.75 2.78", "C 4.11 -0.75 1.14", "H 2.91 -0.75 3.63", "H 1.30 -0.24 3.08", "H 1.98 -1.78 2.52", "H 2.20 1.92 2.20", "H 3.54 1.94 1.05", "H 3.83 1.49 2.74", "H 4.84 -0.78 1.95", "H 3.88 -1.78 0.84", "H 4.56 -0.23 0.29", "C -3.36 -1.24 1.57", "C -2.00 -1.93 1.67", "C -2.12 -3.45 1.51", "C -1.37 -1.61 3.02", "O -1.16 -1.45 0.63", "H -4.05 -1.64 2.31", "H -3.24 -0.17 1.74", "H -3.79 -1.37 0.58", "H -2.74 -3.88 2.30", "H -1.13 -3.90 1.57", "H -2.55 -3.71 0.54", "H -2.01 -1.95 3.84", "H -1.21 -0.54 3.11", "H -0.40 -2.12 3.12", "H 1.75 -2.04 -1.12", "H -1.43 1.86 -1.41", "H 0.35 -2.88 -1.25", "Si 0.19 1.48 -3.05", "Si 0.58 -1.42 -3.11", "H 2.94 0.95 -0.86", "H -3.81 -2.77 -0.90", "H 0.91 4.38 -1.53", "H -1.48 -0.62 -2.50", "H 5.34 -1.49 -1.40", "H -2.30 -2.30 -1.40", "H 4.36 1.53 -1.57", "N -3.25 -2.50 -1.69", "N 1.28 0.14 -2.99", "N -1.11 -1.28 -3.19", "H -3.62 4.72 -0.82", "H -2.19 5.21 -1.50", "N 3.39 1.29 -1.71", "H -1.47 -5.43 -1.52", "N 1.19 2.87 -3.14", "N 1.19 5.33 -1.68", "H -3.36 1.96 -2.46", "H 3.60 -1.78 -2.35", "H 1.15 5.87 -0.82"]}, "run_times": ["the ground state of a slab in VASP, in PBEsol and then r²SCAN and then HSE06, with its answer to a field (201 atoms): 1,586 s on 16 vCPUs (Intel Xeon).", "a core hole of a slab in VASP, in PBEsol and then r²SCAN and then HSE06, 6 runs (201 atoms): 1,282 to 2,727 s each on 16 vCPUs (AMD EPYC)."]}